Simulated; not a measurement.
{"formula": "C32H30Fe2N4O2", "space_group": "P-1", "property": "Bader charges", "method": {"name": "r²SCAN+rVV10, with Bader's analysis of the density", "program": "our DFT code", "known_error": "In our tests on over 100 crystals, our DFT code's and VASP's mean charges of an element differed by 0.01 e in the median, and by about 0.3 e at most, in perchlorates, where our DFT code's match a calculation with all the electrons."}, "notes": ["Sites are numbered by element in the order of the structure's list, and are given only where an element's atoms differ by 0.05 e or more.", "A Bader charge is not an oxidation state: in a salt it's usually smaller, and in an alloy it also counts how the atoms share the space.", "Our own script averages the atoms' charges, and gives any maximum of the density on a bond between two like atoms of a non-metal or metalloid to those atoms.", "The remaining notes are on the crystal's structure and ground state.", "In a crystal of molecules, the gap in r²SCAN+rVV10 was typically 35 to 45% narrower than by G₀W₀ in our tests."], "caution": "The crystal's structure or ground state is in some doubt; see the notes after the results.", "structure": {"cell": {"a": 6.981, "b": 9.975, "c": 10.367, "alpha": 63.28, "beta": 76.28, "gamma": 72.23}, "sites": [["N", "2i", -0.0022, 0.1283, 0.1284], ["N", "2i", 0.1845, 0.8638, 0.7873], ["H", "2i", 0.0488, 0.7226, 0.3205], ["H", "2i", 0.0555, 0.4626, 0.1148], ["H", "2i", 0.0819, 0.9156, 0.3983], ["H", "2i", 0.0585, 0.3764, 0.4011], ["H", "2i", 0.1105, 0.0977, 0.3561], ["H", "2i", 0.3303, 0.6064, 0.4721], ["H", "2i", 0.3436, 0.7312, 0.1009], ["H", "2i", 0.3332, 0.4693, 0.9343], ["H", "2i", 0.331, 0.249, 0.5334], ["H", "2i", 0.3415, 0.2351, 0.1188], ["H", "2i", 0.3864, 0.1115, 0.9879], ["H", "2i", 0.4036, 0.8514, 0.2764], ["H", "2i", 0.3937, 0.3028, 0.2361], ["H", "2i", 0.419, 0.105, 0.293], ["H", "2i", 0.569, 0.5099, 0.6795], ["Fe", "2i", 0.24, 0.3727, 0.7443], ["C", "2i", 0.0109, 0.0188, 0.4198], ["C", "2i", 0.0484, 0.8171, 1.0057], ["C", "2i", 0.0737, 0.5914, 0.6527], ["C", "2i", 0.0752, 0.5463, 0.8042], ["C", "2i", 0.0926, 0.2375, 0.7252], ["C", "2i", 0.1122, 0.1899, 0.8751], ["C", "2i", 0.1912, 0.9117, 0.637], ["C", "2i", 0.2784, 0.5807, 0.5856], ["C", "2i", 0.2618, 0.7747, 0.0086], ["C", "2i", 0.2805, 0.508, 0.8307], ["C", "2i", 0.2911, 0.2245, 0.6477], ["C", "2i", 0.3459, 0.8058, 0.8674], ["C", "2i", 0.3238, 0.1505, 0.8881], ["C", "2i", 0.4058, 0.5291, 0.6957], ["C", "2i", 0.4335, 0.1709, 0.7487], ["C", "2i", 0.4397, 0.2103, 0.198], ["O", "2i", 0.3511, 0.8963, 0.5618]], "relaxed_in": "r²SCAN+rVV10", "starting_structure": "a measured one from the Crystallography Open Database"}, "values": {"mean_charges_e": {"N": -0.83, "H": 0.07, "Fe": 0.83, "C": 0.06, "O": -1.2}, "charges_of_unlike_sites_e": {"N1": -0.74, "N2": -0.91, "H1": 0.06, "H2": 0.07, "H3": 0.05, "H4": 0.06, "H5": 0.08, "H6": 0.07, "H7": 0.08, "H8": 0.07, "H9": 0.09, "H10": 0.04, "H11": 0.09, "H12": 0.08, "H13": 0.03, "H14": 0.09, "H15": 0.05, "C1": 0.02, "C2": 0.58, "C3": -0.16, "C4": -0.14, "C5": -0.15, "C6": -0.09, "C7": 1.47, "C8": -0.14, "C9": -0.03, "C10": -0.15, "C11": -0.14, "C12": 0.38, "C13": -0.14, "C14": -0.15, "C15": -0.14, "C16": 0.01}, "mean_basin_volumes_Å3": {"N": 12.4, "H": 6.5, "Fe": 10.3, "C": 9.7, "O": 16.6}}, "ground_state": {"method": "r²SCAN+rVV10", "program": "our DFT code", "energy_above_hull_meV_per_atom": 214, "magnetic_order": "none"}, "notes_on_the_results": {"notes": ["The remaining notes are on the crystal's structure and ground state.", "The crystal's relaxation moved far from the starting structure.", "Its volume ends 8% smaller than in the measured structure from which it began. The calculation leaves out thermal and zero-point expansion."]}, "run_times": {"this_property": ["Our DFT code, r²SCAN+rVV10 single point with Bader charges (70 atoms, 72 k-points): 32 s on 16 vCPUs (AMD EPYC)."]}}